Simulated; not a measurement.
{"formula": "Pd6Bi", "space_group": "R-3m", "property": "Bader charges", "method": {"name": "r²SCAN, with Bader's analysis of the density", "program": "our DFT code", "known_error": "In our tests on over 100 crystals, our DFT code's and VASP's mean charges of an element differed by 0.01 e in the median, and by about 0.3 e at most, in perchlorates, where our DFT code's match a calculation with all the electrons."}, "notes": ["Sites are numbered by element in the order of the structure's list, and are given only where an element's atoms differ by 0.05 e or more.", "A Bader charge is not an oxidation state: in a salt it's usually smaller, and in an alloy it also counts how the atoms share the space.", "Our own script averages the atoms' charges, and gives any maximum of the density on a bond between two like atoms of a non-metal or metalloid to those atoms.", "Electrons between the atoms, as in an electride, count as an atom's unless the density has a maximum there.", "The values leave out spin–orbit coupling."], "structure": {"cell": {"a": 4.513, "c": 19.33}, "sites": [["Pd", "6c", 0, 0, 0.1424], ["Pd", "6c", 0, 0, 0.2854], ["Pd", "6c", 0, 0, 0.4325], ["Bi", "3a", 0, 0, 0]], "relaxed_in": "r²SCAN", "starting_structure": "a calculated one from the Alexandria database"}, "values": {"mean_charges_e": {"Pd": -0.12, "Bi": 0.72}, "charges_of_unlike_sites_e": {"Pd1": -0.1, "Pd2": -0.17, "Pd3": -0.09}, "mean_basin_volumes_Å3": {"Pd": 15.9, "Bi": 18.0}}, "ground_state": {"method": "r²SCAN", "program": "our DFT code", "energy_above_hull_meV_per_atom": 41, "magnetic_order": "none"}, "run_times": {"this_property": ["Our DFT code, r²SCAN single point with Bader charges (7 atoms, 864 k-points): 19 s on 4 vCPUs (AMD EPYC)."]}}